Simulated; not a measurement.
{"formula": "Zn2MoO4(TeO3)", "space_group": "P2_1", "property": "point defect", "of": {"defect": "F on O's site", "site": ["O", "2a", 0.2522, 0.9891, 0.0487]}, "method": {"name": "r²SCAN supercell at one k-point, searched from several starting structures in PBEsol, corrected for its size, and set against HSE06's band edges", "program": "VASP 6.6.1, with our DFT code for the band edges and the permittivity, and pydefect 0.10.1 for the correction"}, "notes": ["Only the nearest neighbours are listed, so longer bonds may be left out. In such a compound of Mo, HSE06's gap may be too wide as well as too narrow, and the levels' depths err with it. The edges' error also passes into the formation energies of charged states, and of those with a shallow or localised carrier.", "The remaining notes are on the crystal's structure and ground state.", "In a wide-gap oxide of Ti, V, Nb, Ta, Mo or W, the gap in r²SCAN is typically 0 to 15% below the measured edge of absorption, by our tests."], "caution": "Some of these results are doubtful; see the notes after them.", "values": {"host_band_gap_eV": 4.8, "stable_charges": [1], "further_charges_may_be_stable": true, "transition_levels": [], "formation_energy_with_fermi_level_at_valence_band_top_eV": {"+1": -2.3}, "formation_energy_with_fermi_level_in_mid_gap_eV": 0.1, "growth_for_these_energies": {"favours_the_defect": "most", "chemical_potentials_from_elements_at_0_K_eV": {"F": -2.93, "O": -1.58}, "in_equilibrium_with": ["elemental Te", "solid ZnMoO₄ from the Materials Project", "solid Zn₂Te₃O₈ from the Materials Project", "solid Zn₂(TeO₃)F₂ (structure by analogy)"]}}, "structure": {"cell": {"a": 5.163, "b": 8.43, "c": 7.267, "beta": 99.53}, "sites": [["Zn", "2a", 0.0233, 0, 0.2616], ["Zn", "2a", 0.4476, 0.176, 0.9859], ["Mo", "2a", 0.4227, 0.67, 0.4832], ["Te", "2a", 0.0141, 0.8886, 0.8574], ["O", "2a", 0.1882, 0.346, 0.954], ["O", "2a", 0.2057, 0.6972, 0.8689], ["O", "2a", 0.2212, 0.5204, 0.5522], ["O", "2a", 0.2454, 0.8484, 0.4473], ["O", "2a", 0.2522, 0.9891, 0.0487], ["O", "2a", 0.2872, 0.1935, 0.3453], ["O", "2a", 0.4966, 0.1096, 0.7337]], "relaxed_in": "r²SCAN", "starting_structure": "a measured one from the Crystallography Open Database"}, "ground_state": {"method": "r²SCAN", "program": "our DFT code", "energy_above_hull_meV_per_atom": 0, "magnetic_order": "none"}, "notes_on_the_results": {"notes": ["Charges from +1 to −1 were calculated, in a supercell of 66 atoms whose images lie 9.6 Å apart. There, at one mean-value k-point, away from Γ, VASP relaxed 14 defect structures with PBEsol, and then, with r²SCAN, the best at each charge that the defect held. A relaxation stops, often at its first step in the second functional, once it is predicted to gain under 4 meV more in the first or 8 meV in the second, and that gain is counted. One that runs out of steps may have up to 50 meV left. The size correction (after Kumagai and Oba) uses a static permittivity of 9.0 to 11.9 by axis. Of three sites it is on the one that is lowest at a charge of +1, by 0.59 and 0.72 eV in PBEsol. Its other charges were started only there, and on another site its levels may differ. Of the seven sites that O has, only three were calculated.", "Aligned by the mean electrostatic potential, HSE06's valence-band top lies 0.64 eV below r²SCAN's, and its conduction-band bottom 0.35 eV above r²SCAN's, whose gap is 3.81 eV with the supercell's settings. These values leave out spin–orbit coupling, which hardly changes the ground state's gap. Unless it is said below, a deep level stays put while those edges move, so its depth changes by that edge's shift.", "At a charge of +1, it has 2 Zn at 2.11 to 2.28 Å and 1 Te at 2.14 Å, where O had 1 Te at 1.90 Å and 2 Zn at 1.97 to 2.10 Å. At a charge of −1, it has 2 Zn at 2.02 to 2.11 Å, where O had 1 Te at 1.90 Å and 2 Zn at 1.97 to 2.10 Å (of which 1 Te is now 2.85 Å away), and lies 1.0 Å off the site.", "The following capture's numbers are only for information, and aren't settled, since the energy of one of its two charges isn't. At a charge of −1 the defect can capture a hole from the valence-band top, which frees 3.68 eV. The atoms then move, by 6.3 amu^½ Å in mass-weighted distance, and give 1.20 eV to phonons, so the emission peaks at 2.48 eV. Of that relaxation, 0.30 eV is the correction for the cell's size, mostly for the ions' polarisation beyond it. The motion and its forces are only those within the cell. By the forces that set off that motion, the phonons' mean energy is 43 meV, and so the Huang–Rhys factor is 28. That makes the band 0.54 eV wide at half its height in the cold, and 0.65 eV at 300 K. The two states' parabolas cross 1.3 eV up, which is the classical barrier to capture without light. Any error in HSE06's gap passes into these energies. This capture is at the level (0/−1), 3.68 eV above the valence-band top and 1.12 eV below the conduction-band bottom. That isn't among the levels above, since the state at a charge of 0 misses being stable by 0.06 eV where it comes nearest. In that state, with one unpaired electron and 60% of the atoms' spin on one Te, it has 2 Zn at 2.01 to 2.15 Å and 1 Te at 2.45 Å, where O had 1 Te at 1.90 Å and 2 Zn at 1.97 to 2.10 Å, and lies 0.4 Å off the site.", "At a charge of −1, but for the move of the conduction-band bottom to HSE06's, electrons are bound hardly more deeply than in the perfect crystal, if at all, and may lie on the host. So that charge isn't counted. Whether a charge more negative than +1 is stable isn't known, since that turns on an energy that this method can't give.", "These numbers aren't settled, and are only for information. With the Fermi level at the valence-band top, the formation energy came out at 1.50 eV at a charge of 0 and 5.17 eV at −1. Counted from the valence-band top, the runs put the level (+1/−1) at 3.74 eV.", "F₂ and O₂ are taken as no richer than at 1000 K and 1 bar, and all else is at 0 K. With the Fermi level less than 2.30 eV above the valence-band top its energy is below zero, so it would form until it had pushed the Fermi level back."], "on_the_method": {"known_error": "Twenty donors' levels were 0.15 eV from measured ones on average, but the seven deeper than 0.1 eV were 0.4 off and the worst 1.4; formation energies were 0.5 eV off for Schottky and Frenkel pairs, nearly all in halides, and a like calculation of neutral oxygen vacancies was 0.8 eV off."}}, "run_times": {"this_property": ["Our DFT code, r²SCAN single point (22 atoms, 36 k-points): 15 s on 4 vCPUs (AMD EPYC).", "Our DFT code, HSE06 single point with band energies (22 atoms, 20 k-points, bands at 1 k-point): 78 s on 16 vCPUs (AMD EPYC).", "Our DFT code, r²SCAN single point with band energies (22 atoms, 72 k-points, bands at 4 k-points): 12 s on 16 vCPUs (AMD EPYC).", "Our DFT code, r²SCAN DFPT Γ-point phonons, permittivity and Born charges with their ground state (22 atoms, 36 k-points, further k-points of its own for the field's response): 92 s on 16 vCPUs (AMD EPYC).", "pydefect, finite-size charge corrections, 14 runs: 2 to 3 s each on 4 vCPUs (AMD EPYC), summing to 30 s.", "Its runs, timed or not, include those on the perfect crystal, and any on an element, but not those behind its hull of competing phases."]}}